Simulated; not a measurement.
{"series": "The ions of IrCl2Brₙ, in the gas", "what_changes": "the number of Br ligands, n", "about": "These values are gathered from the members' own records, and the series may have further members that aren't given here. A pair of members is compared in the methods that have both. The methods disagree on it if two put it in opposite orders, each by more than any stated margin, and it's otherwise too close to tell if one is within that margin. Signs are counted likewise. A percentage is null where the mean size is within the margin. Agreement between methods doesn't show that they're right.", "quantities": [{"quantity": "the vertical ionisation energy, in eV", "methods_and_checks": ["Single points in PySCF, in a triple-zeta basis with diffuse functions (quadruple zeta for CCSD(T)), on ωB97X-D3(BJ) structures, with a shared spin–orbit shift and, unless the value is vertical, zero-point energy. A member may never have been made. The check that follows covers only the members that are marked as within it. On 24 measured vertical ionisation energies of transition metals' compounds (d⁰ and d¹⁰ halides and oxides, metallocenes and two carbonyls), ωB97M-V is off by a mean of 0.22 eV (2.3%), which passes the limit of 5% that was set beforehand, as do its trends."], "members": [{"member": "IrCl2", "ωB97M-V": 10.1, "PBE0-D3(BJ)": 9.8, "r²SCAN-D4": 9.73, "B2GP-PLYP-D3(BJ)": 9.91, "CCSD(T)": 10.0}, {"member": "IrCl2Br", "ωB97M-V": 9.68, "PBE0-D3(BJ)": 9.43, "r²SCAN-D4": 9.2, "B2GP-PLYP-D3(BJ)": 9.37, "CCSD(T)": 9.53}, {"member": "IrCl2Br2", "note": "The methods disagree on the spin of IrCl2Br2: the quartet is lower in PBE0-D3(BJ) and r²SCAN-D4, by up to 0.22 eV. The relaxed IrCl2Br2 is taken as the doublet in every method. In ωB97M-V, IrCl2Br2⁺ at the neutral's structure is a mixture of spins (⟨S²⟩ is 0.60, against 0.00 for a pure singlet), and no energy is corrected for that.", "ωB97M-V": 9.48, "PBE0-D3(BJ)": 9.17, "r²SCAN-D4": 8.9, "B2GP-PLYP-D3(BJ)": 9.0, "CCSD(T)": 9.28}], "agreement": {"margin": 0.05, "all methods": {"on_each_member's_sign": {"agree": 3, "disagree": 0}, "on_each_pair's_order": {"agree": 3, "disagree": 0}}, "PBE0-D3(BJ) against ωB97M-V": {"on_each_member's_sign": {"agree": 3, "disagree": 0}, "on_each_pair's_order": {"agree": 3, "disagree": 0}, "mean_difference": -0.287, "mean_absolute_difference_as_percent_of_the_mean_size": 2.9, "mean_absolute_difference_in_changes_between_members_as_percent_of_their_mean_size": 9.7}, "r²SCAN-D4 against ωB97M-V": {"on_each_member's_sign": {"agree": 3, "disagree": 0}, "on_each_pair's_order": {"agree": 3, "disagree": 0}, "mean_difference": -0.477, "mean_absolute_difference_as_percent_of_the_mean_size": 4.9, "mean_absolute_difference_in_changes_between_members_as_percent_of_their_mean_size": 33.9}, "B2GP-PLYP-D3(BJ) against ωB97M-V": {"on_each_member's_sign": {"agree": 3, "disagree": 0}, "on_each_pair's_order": {"agree": 3, "disagree": 0}, "mean_difference": -0.327, "mean_absolute_difference_as_percent_of_the_mean_size": 3.3, "mean_absolute_difference_in_changes_between_members_as_percent_of_their_mean_size": 46.8}, "CCSD(T) against ωB97M-V": {"on_each_member's_sign": {"agree": 3, "disagree": 0}, "on_each_pair's_order": {"agree": 3, "disagree": 0}, "mean_difference": -0.15, "mean_absolute_difference_as_percent_of_the_mean_size": 1.5, "mean_absolute_difference_in_changes_between_members_as_percent_of_their_mean_size": 16.1}}}, {"quantity": "the adiabatic ionisation energy, in eV", "methods_and_checks": ["Single points in PySCF, in a triple-zeta basis with diffuse functions (quadruple zeta for CCSD(T)), on ωB97X-D3(BJ) structures, with a shared spin–orbit shift and, unless the value is vertical, zero-point energy. A member may never have been made. Each ion has the lowest form that any start reached. Other isomers weren't searched for, and may lie lower. The check that follows covers only the members that are marked as within it. On 23 measured adiabatic ionisation energies of transition metals' compounds (small oxides, carbonyls, Cp compounds and three monofluorides), ωB97M-V is off by a mean of 0.22 eV (2.9%), which passes the limit of 5% that was set beforehand, as do its trends."], "members": [{"member": "IrCl2", "ωB97M-V": 10.08, "PBE0-D3(BJ)": 9.77, "r²SCAN-D4": 9.72, "B2GP-PLYP-D3(BJ)": 9.89, "CCSD(T)": 9.98}, {"member": "IrCl2Br", "note": "The methods disagree on the spin of IrCl2Br⁺: the doublet is lower in B2GP-PLYP-D3(BJ), by up to 0.04 eV. The relaxed IrCl2Br⁺ is taken as the quartet in every method.", "ωB97M-V": 9.59, "PBE0-D3(BJ)": 9.34, "r²SCAN-D4": 9.13, "B2GP-PLYP-D3(BJ)": 9.28, "CCSD(T)": 9.48}, {"member": "IrCl2Br2", "note": "The methods disagree on the spin of IrCl2Br2: the quartet is lower in PBE0-D3(BJ) and r²SCAN-D4, by up to 0.22 eV. The relaxed IrCl2Br2 is taken as the doublet in every method.", "ωB97M-V": 9.17, "PBE0-D3(BJ)": 8.9, "r²SCAN-D4": 8.67, "B2GP-PLYP-D3(BJ)": 8.78, "CCSD(T)": 9.0}], "agreement": {"margin": 0.05, "all methods": {"on_each_member's_sign": {"agree": 3, "disagree": 0}, "on_each_pair's_order": {"agree": 3, "disagree": 0}}, "PBE0-D3(BJ) against ωB97M-V": {"on_each_member's_sign": {"agree": 3, "disagree": 0}, "on_each_pair's_order": {"agree": 3, "disagree": 0}, "mean_difference": -0.277, "mean_absolute_difference_as_percent_of_the_mean_size": 2.9, "mean_absolute_difference_in_changes_between_members_as_percent_of_their_mean_size": 6.6}, "r²SCAN-D4 against ωB97M-V": {"on_each_member's_sign": {"agree": 3, "disagree": 0}, "on_each_pair's_order": {"agree": 3, "disagree": 0}, "mean_difference": -0.44, "mean_absolute_difference_as_percent_of_the_mean_size": 4.6, "mean_absolute_difference_in_changes_between_members_as_percent_of_their_mean_size": 15.4}, "B2GP-PLYP-D3(BJ) against ωB97M-V": {"on_each_member's_sign": {"agree": 3, "disagree": 0}, "on_each_pair's_order": {"agree": 3, "disagree": 0}, "mean_difference": -0.297, "mean_absolute_difference_as_percent_of_the_mean_size": 3.1, "mean_absolute_difference_in_changes_between_members_as_percent_of_their_mean_size": 22.0}, "CCSD(T) against ωB97M-V": {"on_each_member's_sign": {"agree": 3, "disagree": 0}, "on_each_pair's_order": {"agree": 3, "disagree": 0}, "mean_difference": -0.127, "mean_absolute_difference_as_percent_of_the_mean_size": 1.3, "mean_absolute_difference_in_changes_between_members_as_percent_of_their_mean_size": 7.7}}}, {"quantity": "the adiabatic electron affinity, in eV", "methods_and_checks": ["Single points in PySCF, in a triple-zeta basis with diffuse functions (quadruple zeta for CCSD(T)), on ωB97X-D3(BJ) structures, with a shared spin–orbit shift and, unless the value is vertical, zero-point energy. A member may never have been made. Each ion has the lowest form that any start reached. Other isomers weren't searched for, and may lie lower. The check that follows covers only the members that are marked as within it. On 36 measured adiabatic electron affinities of transition metals' compounds (mostly oxides and carbonyls, with only two halides), ωB97M-V is off by a mean of 0.20 eV (9.8%), which passes the limit of 12% that was set beforehand, as do its trends."], "members": [{"member": "IrCl2", "ωB97M-V": 3.04, "PBE0-D3(BJ)": 2.94, "r²SCAN-D4": 2.88, "B2GP-PLYP-D3(BJ)": 3.06, "CCSD(T)": 3.06}, {"member": "IrCl2Br", "note": "The quartet of IrCl2Br⁻ lies too close to its doublet to be sure of its spin.", "ωB97M-V": 3.54, "PBE0-D3(BJ)": 3.25, "r²SCAN-D4": 3.09, "B2GP-PLYP-D3(BJ)": 3.33, "CCSD(T)": 3.43}, {"member": "IrCl2Br2", "note": "The methods disagree on the spin of IrCl2Br2: the quartet is lower in PBE0-D3(BJ) and r²SCAN-D4, by up to 0.22 eV. The relaxed IrCl2Br2 is taken as the doublet in every method. In r²SCAN-D4 the adiabatic affinity is above the vertical detachment energy, by up to 0.18 eV in electronic energy, which a method's own lowest structures and states couldn't give. These are single points on ωB97X-D3(BJ)'s, so at least one of the two values is poor there.", "ωB97M-V": 4.68, "PBE0-D3(BJ)": 4.4, "r²SCAN-D4": 4.28, "B2GP-PLYP-D3(BJ)": 4.3, "CCSD(T)": 4.56}], "agreement": {"margin": 0.05, "all methods": {"on_each_member's_sign": {"agree": 3, "disagree": 0}, "on_each_pair's_order": {"agree": 3, "disagree": 0}}, "PBE0-D3(BJ) against ωB97M-V": {"on_each_member's_sign": {"agree": 3, "disagree": 0}, "on_each_pair's_order": {"agree": 3, "disagree": 0}, "mean_difference": -0.223, "mean_absolute_difference_as_percent_of_the_mean_size": 6.0, "mean_absolute_difference_in_changes_between_members_as_percent_of_their_mean_size": 11.6}, "r²SCAN-D4 against ωB97M-V": {"on_each_member's_sign": {"agree": 3, "disagree": 0}, "on_each_pair's_order": {"agree": 3, "disagree": 0}, "mean_difference": -0.337, "mean_absolute_difference_as_percent_of_the_mean_size": 9.0, "mean_absolute_difference_in_changes_between_members_as_percent_of_their_mean_size": 17.7}, "B2GP-PLYP-D3(BJ) against ωB97M-V": {"on_each_member's_sign": {"agree": 3, "disagree": 0}, "on_each_pair's_order": {"agree": 3, "disagree": 0}, "mean_difference": -0.19, "mean_absolute_difference_as_percent_of_the_mean_size": 5.4, "mean_absolute_difference_in_changes_between_members_as_percent_of_their_mean_size": 24.4}, "CCSD(T) against ωB97M-V": {"on_each_member's_sign": {"agree": 3, "disagree": 0}, "on_each_pair's_order": {"agree": 3, "disagree": 0}, "mean_difference": -0.07, "mean_absolute_difference_as_percent_of_the_mean_size": 2.2, "mean_absolute_difference_in_changes_between_members_as_percent_of_their_mean_size": 8.5}}}, {"quantity": "the peak of the total cross section for ionisation by electrons, in Å²", "methods_and_checks": ["The binary-encounter-Bethe (BEB) model, on PySCF's Hartree–Fock orbitals with its threshold moved to DFT's ionisation energy, or on G₀W₀'s levels from ωB97X-D3(BJ). Both have core potentials beyond Ne. On 1 measured peak cross section of a transition metal's compound, BEB on Hartree–Fock's levels is off by 0.30 Å² (2.0%), but that is too few to judge."], "members": [{"member": "IrCl2", "BEB on Hartree–Fock's levels": 10.7, "BEB on G₀W₀'s levels": 12.7}, {"member": "IrCl2Br", "BEB on Hartree–Fock's levels": 14.2, "BEB on G₀W₀'s levels": 17.2}, {"member": "IrCl2Br2", "note": "The methods disagree on the spin of IrCl2Br2: the quartet is lower in PBE0-D3(BJ) and r²SCAN-D4, by up to 0.22 eV. The relaxed IrCl2Br2 is taken as the doublet in every method.", "BEB on Hartree–Fock's levels": 17.9, "BEB on G₀W₀'s levels": 21.3}], "agreement": {"BEB on G₀W₀'s levels against BEB on Hartree–Fock's levels": {"on_each_member's_sign": {"agree": 3, "disagree": 0}, "on_each_pair's_order": {"agree": 3, "disagree": 0}, "mean_difference": 2.8, "mean_absolute_difference_as_percent_of_the_mean_size": 19.6, "mean_absolute_difference_in_changes_between_members_as_percent_of_their_mean_size": 19.4}}}, {"quantity": "the mean static electronic polarisability, in Å³", "methods_and_checks": ["ωB97M-V without its VV10 term, in PySCF, with all electrons in x2c-TZVPPall and diffuse functions. The polarisability is the electronic part alone, from the dipole in small static fields. The check that follows covers only the members that are marked as within it. On 16 measured polarisabilities (of hydrides, halides, three metallocenes and OsO4), ωB97M-V is off by a mean of 0.31 Å³ (3.6%), which passes the limit of 6% that was set beforehand, as do its trends."], "members": [{"member": "IrCl2", "ωB97M-V": 10.2}, {"member": "IrCl2Br", "ωB97M-V": 14.0}, {"member": "IrCl2Br2", "note": "The methods disagree on the spin of IrCl2Br2: the quartet is lower in PBE0-D3(BJ) and r²SCAN-D4, by up to 0.22 eV. The relaxed IrCl2Br2 is taken as the doublet in every method.", "ωB97M-V": 18.1}]}]}